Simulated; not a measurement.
{"formula": "YMnZn11", "space_group": "C2/m", "property": "magnetic moments under pressure", "method": {"name": "r²SCAN, from cells of slightly less and more volume with the shape and atoms relaxed, at 0 K", "program": "dft", "known_error": "In our tests of r²SCAN on three strongly magnetic metals, the net moment's fall with pressure was within 12% of the measured one in two of them, but three times too small in YFe₂, and in 29 crystals whose d ln m/d ln V was 1 or more, another meta-GGA found no magnetic order in half, and typically differed by a factor of two in the rest."}, "notes": ["The remaining notes are on the crystal's structure and ground state.", "r²SCAN can give a metal moments that are too large, or that the real one lacks, and can choose the wrong order."], "structure": {"cell": {"a": 5.12, "b": 12.44, "c": 6.714, "beta": 112.01}, "sites": [["Y", "2a", 0, 0, 0], ["Mn", "2c", 0, 0, 0.5], ["Zn", "2d", 0, 0.5, 0.5], ["Zn", "4e", 0.25, 0.25, 0], ["Zn", "8j", 0.1102, 0.39, 0.2184], ["Zn", "8j", 0.1654, 0.176, 0.3541]], "relaxed_in": "r²SCAN", "starting_structure": "a calculated one from the Alexandria database"}, "values": {"log_moment_slope_with_log_volume": 0.51, "hydrostatic_bulk_modulus_GPa": 91.9}, "ground_state": {"method": "r²SCAN", "program": "dft", "energy_above_hull_meV_per_atom": 28, "magnetic_order": "antiferromagnetic"}, "notes_on_the_results": {"notes": ["With 2% less and more volume (steps of 0.02 in ln V), and the shape and atoms relaxed, in the same magnetic order, the pressure changes by +1.93 and −1.75 GPa, which is a bulk modulus of 91.9 GPa. Each 1% of volume changes a by 0.39%, b by 0.32% and c by 0.31%, and the angles too.", "The integral of the spin density's size, which is 0.35 μB per atom, changes by −1.04% when squeezed and by +1.00% when stretched, so d ln m/d ln V is 0.51."]}, "run_times": {"this_property": ["r²SCAN relaxation in a fixed cell, 11 runs (26 atoms, 280 k-points, spin-polarised): from 2.4 min (1 step) to 11 min (3 steps) on 16 vCPUs, summing to 61 min."]}}